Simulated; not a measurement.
{"formula": "SrLaMo2O8", "space_group": "I-4", "property": "effective masses", "method": {"name": "r²SCAN+U without spin–orbit coupling or phonons, as the bare bands' conductivity masses, averaged over each edge's carriers at 300 K", "program": "The DFT code and BoltzTraP2 26.3.1"}, "notes": ["A carrier's mass is the harmonic mean over directions.", "The distance to the next band is the least at one k-point, among the states within 0.1 eV of the edge.", "The masses are averaged over magnetic domains.", "The moments are held in their order, which a real crystal may have lost at 300 K. Another order, even of nearly the same energy, can halve or double a heavy mass.", "Values are capped at 50 mₑ. A heavier mass is only rough, and the interpolation's noise can make it far too light.", "These masses can depend strongly on the U, and with the same U two codes differed by a quarter in one of our tests. Real carriers in such a crystal may hop as small polarons, which are left out.", "The remaining notes are on the crystal's structure and ground state.", "The gap in r²SCAN+U may be too narrow, but a U on Mo or W can also open a gap in a crystal that is really a metal.", "r²SCAN+U can choose the wrong magnetic order, or give one to a crystal that really has none.", "A U can give moments to a compound with one d electron that really has none, as it does the metal SrVO₃, and VO₂, whose ions really pair."], "caution": "Some of these results are doubtful; see the notes after them.", "values": {"electron_mass_mₑ": 5.4, "electron_masses_by_direction_mₑ": {"in the ab plane": 4.3, "along c": 11}, "electron_density_of_states_mass_mₑ": 5.7, "effective_density_of_conduction_states_at_300_K_per_cm3": 3.4e+20, "distance_to_the_next_conduction_band_of_its_spin_eV": 0.01, "hole_mass_mₑ": "over 50", "hole_masses_by_direction_mₑ": {"in the ab plane": "over 50", "along c": "over 50"}, "hole_density_of_states_mass_mₑ": 20, "effective_density_of_valence_states_at_300_K_per_cm3": 2.2e+21, "distance_to_the_next_valence_band_of_its_spin_eV": 2.63}, "structure": {"cell": {"a": 5.398, "c": 11.857}, "sites": [["Sr", "2a", 0, 0, 0], ["La", "2c", 0, 0.5, 0.25], ["Mo", "2b", 0, 0, 0.5], ["Mo", "2d", 0, 0.5, 0.75], ["O", "8g", 0.1452, 0.2345, 0.4184], ["O", "8g", 0.1585, 0.7513, 0.8269]], "relaxed_in": "r²SCAN+U (U = 2.7 eV on Mo)", "starting_structure": "a calculated one from the Alexandria database"}, "ground_state": {"method": "r²SCAN+U", "program": "dft", "energy_above_hull_meV_per_atom": 30, "magnetic_order": "antiferromagnetic"}, "notes_on_the_results": {"notes": ["Holes: 110 mₑ in the ab plane and 57 along c, with a harmonic mean of 85. Their density-of-states mass, with all bands and valleys, is 19.9 mₑ. At the edge's own wavevector, the next band of its spin lies 2.72 eV lower. Among the states within 0.1 eV of the edge, that vertical distance falls to about 2.63 eV.", "The magnetic cell is twice as large as the crystal's primitive cell. That folds the bands, so the next band can be the same one, brought from another wavevector."], "on_the_method": {"known_error": "We have no test on magnets or on bands as narrow as its electrons' and holes', whose masses depend strongly on the functional and the U, and whose real carriers often hop as small polarons."}}, "run_times": {"this_property": ["r²SCAN+U single point with band energies, 5 runs (24 atoms, 128 k-points, spin-polarised): from 39 s (bands at 1 k-point) to 3.3 min (bands at 320 k-points) on 16 vCPUs (AMD EPYC), summing to 11 min.", "BoltzTraP2, band interpolation and Boltzmann transport (24 atoms, 12 bands, 352 irreducible k-points): 6 s on 4 vCPUs (AMD EPYC).", "Together these used 3.0 vCPU-hours."]}}